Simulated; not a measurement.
{"formula": "LuMnO3", "space_group": "P6_3cm", "property": "orbital make-up of the electronic states", "method": {"name": "r²SCAN+U (U = 1.7 eV on Mn), with Löwdin's projections of the states", "program": "our DFT code", "known_error": "In our tests on eleven compounds of Cr to Ni, VASP's U, which acts on other orbitals than our DFT code's, gave the d states 1 to 9 points more of the valence edge, in one made the lowest empty state another band's, and moved the d states' centre up by up to 0.4 eV and the anion's p down by up to 0.6 in the five where those were compared, while another choice of orbitals often changes a share by 10 to 60% of itself."}, "notes": ["Our DFT code projects the states on free atoms' orbitals, made orthogonal by Löwdin's method, and our own script averages over energy, so counts and shares are approximate.", "A shell's centre is the mean energy of the middle 80% of its filled states, over all its element's atoms, and its marks are the means around their 10% and 90% points. Its count includes its share of the bonds, so a formally empty shell has one too.", "What a shell has below the lowest energy that is counted, as in the 2s bands of N, O and F, is left out, so its count can be short.", "Energies are from the valence-band top, and states are counted down to −12 eV. A shell may have gaps between its marks, so its centre is a mean and needn't be a level. Weight in a distant band can pull a mark far out, and the centre too.", "The U lowers the filled states of the shell that it acts on and raises the empty ones, so these figures depend on its size.", "The shares of the highest filled and the lowest empty state are means over any states that are degenerate with them. Those within 0.3 eV can differ, since a flatter band nearby can outweigh that state.", "The rest of the states lies in shells that aren't named, such as most elements' outer s, or in no orbital, as between the atoms. Most metals' empty p shells aren't projected on, so their neighbours' counts and shares take in part of that weight.", "The d shell of Lu is wide enough to take in part of the neighbours' states, so its weight in the filled states can be too high.", "r²SCAN puts Lu's filled 4f levels too high, so their centre is too shallow.", "These states are calculated without spin–orbit coupling, which would split Lu 4f.", "The remaining notes are on the crystal's structure and ground state.", "In our tests on oxides, the gap in r²SCAN with a U missed measured ones by 0.5 eV on average, and was about as often too wide as too narrow.", "r²SCAN+U can choose the wrong magnetic order, or give one to a crystal that really has none."], "caution": "The crystal's structure or ground state is in some doubt; see the notes after the results.", "values": {"filled_shells": {"Lu 5d": {"electrons_per_atom": 1.2, "centre_eV": -3.5, "lower_mark_eV": -5.2, "upper_mark_eV": -1.4}, "Lu 4f": {"electrons_per_atom": 14.0, "centre_eV": -2.08, "lower_mark_eV": -2.6, "upper_mark_eV": -1.5}, "Mn 3d": {"electrons_per_atom": 4.9, "centre_eV": -3.22, "lower_mark_eV": -5.2, "upper_mark_eV": -0.7}, "O 2p": {"electrons_per_atom": 5.0, "centre_eV": -2.93, "lower_mark_eV": -5.0, "upper_mark_eV": -0.9}}, "shares_within_0.3_eV_of_the_valence_band_top_percent": {"O 2p": 53, "Mn 3d": 42, "Lu 4f": 2, "Lu 5d": 1, "the rest": 3}, "shares_within_0.3_eV_of_the_conduction_band_bottom_percent": {"Mn 3d": 54, "O 2p": 24, "Lu 5d": 3, "the rest": 19}, "shares_of_the_highest_filled_state_percent": {"O 2p": 48, "Mn 3d": 47, "Lu 4f": 1, "Lu 5d": 1, "the rest": 3}, "shares_of_the_lowest_empty_state_percent": {"Mn 3d": 57, "O 2p": 19, "Lu 5d": 5, "the rest": 20}, "other_spins_edge_below_the_valence_band_top_eV": 0.47, "other_spins_edge_above_the_conduction_band_bottom_eV": 0.61, "top_and_bottom_have_opposite_spins": false}, "structure": {"cell": {"a": 6.03, "c": 11.391}, "sites": [["Lu", "2a", 0, 0, 0], ["Lu", "4b", "1/3", "2/3", 0.0462], ["Mn", "6c", 0.3335, 0, 0.2762], ["O", "2a", 0, 0, 0.3022], ["O", "4b", "1/3", "2/3", 0.2541], ["O", "6c", 0.304, 0, 0.1117], ["O", "6c", 0.3624, 0, 0.4403]], "relaxed_in": "r²SCAN+U (U = 1.7 eV on Mn)", "starting_structure": "a measured one from the Crystallography Open Database"}, "ground_state": {"method": "r²SCAN+U", "program": "our DFT code", "energy_above_hull_meV_per_atom": 0, "magnetic_order": "ferrimagnetic", "kind_of_order_is_decided_in_this_method": false}, "notes_on_the_results": {"notes": ["The remaining notes are on the crystal's structure and ground state.", "The magnetic order is undecided, since the lowest states are too close to rank with confidence.", "The gap depends on the order: in r²SCAN+U and on the same k-points, another state, with opposed spins and no net moment, has a gap that is 0.07 eV wider.", "The electrons with a U may settle in several states, and this is the lowest that a search found in this cell."]}, "run_times": {"this_property": ["Our DFT code, r²SCAN+U single point with density of states (30 atoms, 75 k-points, 605-point k-mesh for the density of states, spin-polarised): 5.5 min on 16 vCPUs (AMD EPYC)."]}}